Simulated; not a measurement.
{"formula": "La3Mg4Ga4", "space_group": "Immm", "property": "Bader charges", "method": {"name": "r²SCAN, with Bader's analysis of the density", "program": "our DFT code", "known_error": "In our tests on over 100 crystals, our DFT code's and VASP's mean charges of an element differed by 0.01 e in the median, and by about 0.3 e at most, in perchlorates, where our DFT code's match a calculation with all the electrons."}, "notes": ["Sites are numbered by element in the order of the structure's list, and are given only where an element's atoms differ by 0.05 e or more.", "A Bader charge is not an oxidation state: in a salt it's usually smaller, and in an alloy it also counts how the atoms share the space.", "Our own script averages the atoms' charges, and gives any maximum of the density on a bond between two like atoms of a non-metal or metalloid to those atoms.", "Electrons between the atoms, as in an electride, count as an atom's unless the density has a maximum there."], "structure": {"cell": {"a": 4.645, "b": 7.434, "c": 15.411}, "sites": [["La", "2a", 0, 0, 0], ["La", "4j", 0.5, 0, 0.3783], ["Mg", "8l", 0, 0.3047, 0.3284], ["Ga", "4h", 0, 0.1802, 0.5], ["Ga", "4i", 0, 0, 0.2177]], "relaxed_in": "r²SCAN", "starting_structure": "a calculated one from the Alexandria database"}, "values": {"mean_charges_e": {"La": 1.29, "Mg": 1.37, "Ga": -2.34}, "charges_of_unlike_sites_e": {"La1": 1.44, "La2": 1.22, "Ga1": -1.85, "Ga2": -2.82}, "mean_basin_volumes_Å3": {"La": 25.8, "Mg": 8.3, "Ga": 38.9}}, "ground_state": {"method": "r²SCAN", "program": "our DFT code", "energy_above_hull_meV_per_atom": 8, "magnetic_order": "none"}, "run_times": {"this_property": ["Our DFT code, r²SCAN single point with Bader charges (11 atoms, 432 k-points): 15 s on 16 vCPUs (AMD EPYC)."]}}